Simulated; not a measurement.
{"formula": "B4C", "space_group": "Cm", "property": "the elastic constants, and the bulk, shear and Young's moduli", "method": {"name": "small strains, starting from the crystal as relaxed in SCAN", "program": "VASP 6.6.1", "run_in": "SCAN", "as_run": ["VASP strained the relaxed crystal, in SCAN."], "by_quantity": ["elastic constant C₁₁, elastic constant C₁₂, elastic constant C₁₃, elastic constant C₃₃, elastic constant C₄₄, elastic constant C₆₆: SCAN; in the model cell's axes, which needn't be the real crystal's"], "in_general": "The cell is strained slightly along each independent direction, its atoms are relaxed, and the elastic constants are read from the stresses, in the ground state's own method and magnetic order. The moduli are Hill's means for a dense polycrystal at 0 K. They say how a perfect crystal gives at first, and nothing of when it yields or breaks. Our DFT code, VASP or ABINIT gives the forces and stresses, and our own scripts fit the constants to them. Outside our DFT code they also relax the atoms, and they correct VASP's stress for its cutoff.", "caveats": ["Real boron carbide has mostly B₁₁C icosahedra and C–B–C chains, and is rhombohedral because the C takes different places in different icosahedra. In this ordered monoclinic model it always takes the same."]}, "notes": ["VASP strained the relaxed crystal, in SCAN."], "values": {"bulk_modulus_in_GPa": 250, "shear_modulus_in_GPa": 216, "Young's_modulus_in_GPa": 503}, "structure": {"cell": {"a": 8.732, "b": 5.583, "c": 5.034, "beta": 118.8}, "sites": [["B", "2a", 0, 0, 0], ["B", "2a", 0.1854, 0, 0.6566], ["B", "2a", 0.3836, 0, 0.6308], ["B", "2a", 0.6941, 0, 0.8086], ["B", "4b", 0.0247, 0.1626, 0.3236], ["B", "4b", 0.1328, 0.2567, 0.1187], ["B", "4b", 0.251, 0.2542, 0.5138], ["B", "4b", 0.357, 0.1611, 0.3043], ["C", "2a", 0.1966, 0, 0.9939], ["C", "2a", 0.573, 0, 0.9234], ["C", "2a", 0.8176, 0, 0.7007]], "relaxed_in": "SCAN", "starting_structure": "a calculated one from the Materials Project"}, "notes_on_the_results": {"notes": ["Elastic constants in GPa (atoms relaxed under strains of about 1%, x along a and y in the plane of a and b): C₁₁ = 532, C₁₂ = 98.7, C₁₃ = 93.1, C₂₂ = 577, C₂₃ = 88.5, C₃₃ = 585, C₄₄ = 220, C₅₅ = 209, C₆₆ = 200, C₁₅ = −35.1, C₂₅ = 48.9, C₃₅ = 36.9, C₄₆ = 36.1.", "A polycrystal, by Hill's mean: bulk modulus 250 GPa, shear modulus 216 GPa, Young's modulus 503 GPa, Poisson's ratio 0.16."]}, "run_times": {"this_calculation": ["The learned potential PET-OMat, finite-difference Hessian to precondition DFT's relaxation, 9 runs (15 atoms): 9 to 13 s each on 4 vCPUs (AMD EPYC), summing to 1.7 min.", "VASP, SCAN relaxation in a fixed cell for the elastic constants, 9 runs (15 atoms, 180 k-points): from 73 s (2 steps) to 4.1 min (4 steps) on 16 vCPUs, summing to 21 min.", "Together these used 5.8 vCPU-hours."]}}